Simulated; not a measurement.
{"formula": "YAg2SbSe4", "space_group": "P2/m", "property": "electric field gradients and quadrupole couplings", "method": {"name": "r²SCAN", "program": "dft", "known_error": "In our tests on 74 crystals, 83 quadrupole couplings of various elements lay typically 10% from the measured ones, and within 25% four times in five, though small ones can be far off."}, "notes": ["The gradients are for atoms at rest. Vzz is the tensor's principal value of largest size. A coupling is the size of eQVzz/h, for the isotope's tabulated quadrupole moment Q (Stone, IAEA, INDC(NDS)-0833, 2021). A site's number counts its element's sites in the structure's order.", "Spin–orbit coupling is left out, which can move the gradients at and beside Sb. In our tests it moved some heavy elements' by next to nothing, and Bi's in Bi₂Se₃ by over half.", "The remaining notes are on the crystal's structure and ground state.", "r²SCAN puts Cu's and Ag's filled d levels too high, so such a compound's gap is typically 0.6 to 1.1 eV too narrow, and can close."], "structure": {"cell": {"a": 6.921, "b": 4.123, "c": 7.187, "beta": 110.49}, "sites": [["Ag", "1a", 0, 0, 0], ["Ag", "1f", 0, 0.5, 0.5], ["Y", "1e", 0.5, 0.5, 0], ["Sb", "1g", 0.5, 0, 0.5], ["Se", "2m", 0.2535, 0, 0.7499], ["Se", "2n", 0.2481, 0.5, 0.2471]], "relaxed_in": "r²SCAN", "starting_structure": "a calculated one from the Alexandria database"}, "values": {"sites": {"Ag1": {"Vzz_1e21_V_per_m2": 0.87, "asymmetry": 0.45}, "Ag2": {"Vzz_1e21_V_per_m2": 0.66, "asymmetry": 0.36}, "Y": {"Vzz_1e21_V_per_m2": 1.73, "asymmetry": 0.33}, "Sb": {"Vzz_1e21_V_per_m2": -1.71, "asymmetry": 0.68, "Vzz_axis": "at 41° to its shortest bond (to Se)", "isotope": "121Sb", "quadrupole_coupling_size_MHz": 22.5, "highest_NQR_line_MHz": 6.26}, "Se1": {"Vzz_1e21_V_per_m2": 16.1, "asymmetry": 0.09}, "Se2": {"Vzz_1e21_V_per_m2": -17.1, "asymmetry": 0.08}}}, "ground_state": {"method": "r²SCAN", "program": "dft", "energy_above_hull_meV_per_atom": 39, "magnetic_order": "none"}, "notes_on_the_results": {"notes": ["By Löwdin's projections, Sb's p orbital along the axis of Vzz holds 0.81 electrons, and the two across it 0.80 each on average. These counts move charge from anions to cations, so they compare only between sites with like neighbours, and to about 0.03 electron. In our tests an imbalance of under 0.2 electron followed the gradient poorly."]}, "run_times": {"this_property": ["r²SCAN single point with electric field gradients (8 atoms, 210 k-points): 17 s on 4 vCPUs (AMD EPYC).", "r²SCAN single point (8 atoms, 210 k-points): 28 s on 4 vCPUs (AMD EPYC).", "Together these used 3.0 vCPU-minutes."]}}